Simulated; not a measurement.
{"material": "amorphous HfO₂ on Ge", "family": "amorphous insulators on silicon, germanium and other cubic channels", "design": {"channel": "Ge", "host": "Hf", "guest": null, "share": 0.1, "nitrogen": 0}, "what": "one periodic stack of amorphous HfO₂ and Ge(001), with two interfaces", "formula": "Hf41Ge88O98", "method": "A stack is periodic, with two abrupt interfaces on Ge(001), and has no native oxide, interlayer, hydrogen or fixed charge. The insulator has just enough extra anions to take the electrons of the faces' cut bonds. The insulator was melted and quenched between the faces by the learned potential PET-MAD, with every mass set to 25 u, under restraints that keep the channel whole, its back bonds free of anions, the anions apart and the film unpolarised. Then r²SCAN relaxed it for up to about eight steps at one k-point, with the channel's inner planes held, and lined up the two sides by the potentials at their atoms. The insulator's edges are medians over 6 cells of the glass alone, which PET-MAD quenched and r²SCAN relaxed. They are from PBE0 with 1/ε∞ of exact exchange, in one snapshot of PET-MAD's zero-point and 300 K vibrations. The channel's edges are HSE06's at r²SCAN's lattice, with the valence edge raised as spin–orbit coupling raises r²SCAN's. The code is our DFT code, but for the channel's lattice and spin–orbit shift and the glass's ε∞, which are VASP's.", "check_against_measurements": {"summary": "This method failed its check, against internal photoemission from one group on 12 channels and photoemission from seven groups on silicon. Between channels, a change in the insulator's conduction edge over the channel's valence edge was 0.68 eV off (root mean square), where 0.5 was allowed and predicting no change gives 0.70. A change of insulator was 0.69 eV off for electrons, against 0.64, and 0.87 for holes, against 0.92. Without silica, both were about twice as far off as predicting no change. Against internal photoemission, the conduction edges of insulators other than silica lay 0.5 eV too low on silicon, on average, and 0.5 eV too high on germanium. Barriers for holes were 0.7 eV too high on average, and Al₂O₃'s and HfO₂'s on silicon 0.9 to 2.3 eV too high. Nine of the alloy channels weren't compared, SiGe among them. The channel's gap, which the barrier for electrons subtracts, is unchecked, as are the density, the permittivity and the bonds.", "properties": {}}, "caveats": ["The potential feels no long-range field, and it sets where the ions near the interface end up, and so the interface's dipole. Melting eight pairs again in r²SCAN moved their mean barriers by up to 0.7 eV, and the standard errors leave that out.", "A stack has a gap if r²SCAN gives it over 0.3 eV at its one k-point. The others are averaged in, and the mean is unsound if they are the majority.", "By our own rule, a cell is partly crystallised if its cations' strongest Bragg peak is over half a perfect crystal's. Glassy ones have 0.15 to 0.4 of it, and some lie between.", "The hybrid's gaps of these glasses can miss those of real films by about 2 eV either way. Silica's is 9.9 eV against a measured 8.9 (Afanas'ev and Stesmans, 2000)."], "against_photoemission": "In this design's mean, the insulator's conduction edge over the channel's valence edge is 0.64 eV above one group's measured value, and the barrier for holes is within 0.1 eV of what follows from that group's gap of the insulator.", "this_stack": {"electron_barrier_ev": 2.957, "hole_barrier_ev": 2.656, "r2scan_gap_at_one_k_point_ev": 0.633}, "mean_of_all_stacks": {"electron_barrier_ev": 2.696, "hole_barrier_ev": 2.919, "percent_with_a_gap": 90.0}, "partly_crystallised": false, "strongest_bragg_peak_of_the_cations": 0.197, "mean_atom_of_the_channel_faces": {"bonds_to_insulator_anions": 2.062, "bonds_to_insulator_cations": 0.0, "bonds_along_the_face": 0.0, "share_with_under_four_bonds": 0.062}, "largest_force_left_ev_angstrom": 0.057, "quench_ps": 13.8, "structure_from_learned_potential": {"lattice_angstrom": [[11.361, 0.0, 0.0], [0.0, 11.361, 0.0], [0.0, 0.0, 30.931]], "sites_fractional": [["Ge", 0.9499, 0.9652, 0.4652], ["Ge", 0.2482, 0.2255, 0.4481], ["Ge", 0.0135, 0.4885, 0.4707], ["Ge", 0.2364, 0.7108, 0.4658], ["Ge", 0.516, 0.9905, 0.4579], ["Ge", 0.7873, 0.2837, 0.464], ["Ge", 0.5473, 0.5464, 0.4631], ["Ge", 0.7546, 0.7451, 0.4476], ["Ge", 0.1183, 0.369, 0.4149], ["Ge", 0.3992, 0.1227, 0.4103], ["Ge", 0.1209, 0.8686, 0.4231], ["Ge", 0.3843, 0.6247, 0.416], ["Ge", 0.6352, 0.3836, 0.4187], ["Ge", 0.8756, 0.1244, 0.4149], ["Ge", 0.6228, 0.8674, 0.4067], ["Ge", 0.8983, 0.6151, 0.4154], ["Ge", 0.9977, 0.245, 0.3671], ["Ge", 0.2476, 0.997, 0.3718], ["Ge", 0.0063, 0.7528, 0.3693], ["Ge", 0.2517, 0.4981, 0.3704], ["Ge", 0.5118, 0.2617, 0.3679], ["Ge", 0.7488, 0.0038, 0.3671], ["Ge", 0.4938, 0.7459, 0.3653], ["Ge", 0.758, 0.5016, 0.3694], ["Ge", 0.125, 0.125, 0.3214], ["Ge", 0.375, 0.375, 0.3214], ["Ge", 0.125, 0.625, 0.3214], ["Ge", 0.375, 0.875, 0.3214], ["Ge", 0.625, 0.125, 0.3214], ["Ge", 0.875, 0.375, 0.3214], ["Ge", 0.625, 0.625, 0.3214], ["Ge", 0.875, 0.875, 0.3214], ["Ge", 0.0, 0.0, 0.2755], ["Ge", 0.25, 0.25, 0.2755], ["Ge", 0.0, 0.5, 0.2755], ["Ge", 0.25, 0.75, 0.2755], ["Ge", 0.5, 0.0, 0.2755], ["Ge", 0.75, 0.25, 0.2755], ["Ge", 0.5, 0.5, 0.2755], ["Ge", 0.75, 0.75, 0.2755], ["Ge", 0.125, 0.375, 0.2296], ["Ge", 0.375, 0.125, 0.2296], ["Ge", 0.125, 0.875, 0.2296], ["Ge", 0.375, 0.625, 0.2296], ["Ge", 0.625, 0.375, 0.2296], ["Ge", 0.875, 0.125, 0.2296], ["Ge", 0.625, 0.875, 0.2296], ["Ge", 0.875, 0.625, 0.2296], ["Ge", 0.0, 0.25, 0.1837], ["Ge", 0.25, 0.0, 0.1837], ["Ge", 0.0, 0.75, 0.1837], ["Ge", 0.25, 0.5, 0.1837], ["Ge", 0.5, 0.25, 0.1837], ["Ge", 0.75, 0.0, 0.1837], ["Ge", 0.5, 0.75, 0.1837], ["Ge", 0.75, 0.5, 0.1837], ["Ge", 0.125, 0.125, 0.1377], ["Ge", 0.375, 0.375, 0.1377], ["Ge", 0.125, 0.625, 0.1377], ["Ge", 0.375, 0.875, 0.1377], ["Ge", 0.625, 0.125, 0.1377], ["Ge", 0.875, 0.375, 0.1377], ["Ge", 0.625, 0.625, 0.1377], ["Ge", 0.875, 0.875, 0.1377], ["Ge", 0.0001, 0.0016, 0.0908], ["Ge", 0.2476, 0.2547, 0.0918], ["Ge", 0.0036, 0.5014, 0.0892], ["Ge", 0.2525, 0.7461, 0.0896], ["Ge", 0.4985, 0.0042, 0.0894], ["Ge", 0.7541, 0.245, 0.091], ["Ge", 0.4997, 0.5016, 0.0903], ["Ge", 0.7505, 0.7509, 0.0916], ["Ge", 0.1368, 0.3809, 0.0415], ["Ge", 0.3691, 0.1329, 0.0453], ["Ge", 0.1226, 0.8708, 0.0466], ["Ge", 0.3799, 0.6264, 0.0402], ["Ge", 0.626, 0.3687, 0.0477], ["Ge", 0.8801, 0.1277, 0.0417], ["Ge", 0.6334, 0.8824, 0.0451], ["Ge", 0.8667, 0.62, 0.0451], ["Ge", 0.9739, 0.2921, 0.9984], ["Ge", 0.232, 0.0121, 0.0041], ["Ge", 0.9841, 0.7582, 0.0009], ["Ge", 0.2958, 0.4702, 0.9928], ["Ge", 0.5001, 0.2568, 0.9989], ["Ge", 0.779, 0.976, 0.9952], ["Ge", 0.5285, 0.7435, 0.9986], ["Ge", 0.7353, 0.4956, 0.998], ["O", 0.456, 0.6104, 0.7814], ["O", 0.98, 0.2674, 0.9414], ["Hf", 0.9013, 0.3045, 0.8161], ["O", 0.4907, 0.1499, 0.8193], ["O", 0.6187, 0.6628, 0.8458], ["Hf", 0.9193, 0.7994, 0.9017], ["O", 0.673, 0.1268, 0.5813], ["O", 0.7223, 0.0399, 0.9488], ["O", 0.0374, 0.4658, 0.5288], ["O", 0.789, 0.234, 0.5174], ["Hf", 0.3161, 0.2714, 0.6105], ["Hf", 0.1415, 0.2823, 0.7742], ["Hf", 0.3721, 0.523, 0.7318], ["O", 0.9979, 0.1655, 0.7841], ["O", 0.7879, 0.9756, 0.6825], ["Hf", 0.8944, 0.4559, 0.9134], ["O", 0.4686, 0.0317, 0.8967], ["Hf", 0.5829, 0.2927, 0.8004], ["O", 0.8418, 0.625, 0.91], ["Hf", 0.732, 0.112, 0.7238], ["O", 0.2743, 0.74, 0.9445], ["Hf", 0.4918, 0.0083, 0.7753], ["O", 0.0601, 0.4894, 0.8992], ["Hf", 0.2734, 0.0979, 0.6987], ["Hf", 0.9434, 0.6417, 0.6437], ["Hf", 0.7872, 0.8293, 0.7243], ["O", 0.1855, 0.1952, 0.8906], ["Hf", 0.8977, 0.0229, 0.8343], ["O", 0.3573, 0.1586, 0.5646], ["O", 0.493, 0.5009, 0.5127], ["O", 0.9685, 0.4087, 0.6662], ["O", 0.0962, 0.6103, 0.6808], ["O", 0.4691, 0.37, 0.754], ["Hf", 0.06, 0.0063, 0.7593], ["O", 0.6841, 0.4088, 0.5683], ["O", 0.9237, 0.1778, 0.865], ["O", 0.3967, 0.9978, 0.7213], ["O", 0.9944, 0.8122, 0.6223], ["Hf", 0.6813, 0.2702, 0.6128], ["O", 0.2048, 0.1173, 0.7582], ["O", 0.1195, 0.0788, 0.973], ["O", 0.243, 0.4875, 0.9408], ["O", 0.5368, 0.8722, 0.8121], ["Hf", 0.2092, 0.8684, 0.8345], ["O", 0.9565, 0.9742, 0.901], ["O", 0.089, 0.7583, 0.87], ["Hf", 0.1392, 0.42, 0.683], ["Hf", 0.8597, 0.4156, 0.5563], ["Hf", 0.6389, 0.6139, 0.7756], ["O", 0.8773, 0.8588, 0.9746], ["O", 0.425, 0.3851, 0.9777], ["O", 0.6924, 0.3987, 0.6698], ["O", 0.7568, 0.7441, 0.7836], ["O", 0.1589, 0.571, 0.4756], ["Hf", 0.6633, 0.5862, 0.6674], ["Hf", 0.0486, 0.1195, 0.9154], ["O", 0.1279, 0.9666, 0.6977], ["Hf", 0.5, 0.4889, 0.5767], ["O", 0.2719, 0.7075, 0.5207], ["Hf", 0.7556, 0.0535, 0.5321], ["O", 0.7572, 0.2338, 0.7821], ["O", 0.8804, 0.4179, 0.9836], ["O", 0.5121, 0.509, 0.6928], ["O", 0.0735, 0.3553, 0.8304], ["Hf", 0.214, 0.5498, 0.5467], ["O", 0.2293, 0.0933, 0.6346], ["O", 0.7879, 0.7538, 0.6538], ["O", 0.6539, 0.656, 0.4788], ["O", 0.2717, 0.2698, 0.8195], ["O", 0.1331, 0.6007, 0.5996], ["O", 0.9625, 0.7903, 0.7158], ["O", 0.8693, 0.2862, 0.6014], ["O", 0.2712, 0.5359, 0.8578], ["O", 0.5697, 0.1805, 0.7436], ["O", 0.1437, 0.3152, 0.6244], ["O", 0.5253, 0.4355, 0.8376], ["O", 0.8773, 0.845, 0.8407], ["O", 0.4043, 0.949, 0.4947], ["O", 0.1919, 0.1316, 0.4877], ["O", 0.4995, 0.5568, 0.9071], ["Hf", 0.6282, 0.1008, 0.8996], ["O", 0.7108, 0.4626, 0.761], ["O", 0.7183, 0.0178, 0.8507], ["Hf", 0.4334, 0.6023, 0.8476], ["O", 0.2963, 0.6734, 0.7104], ["O", 0.8305, 0.4136, 0.858], ["O", 0.2185, 0.4295, 0.7434], ["O", 0.3139, 0.4069, 0.5655], ["O", 0.6573, 0.962, 0.7485], ["O", 0.5684, 0.23, 0.9481], ["O", 0.3656, 0.6113, 0.5888], ["Hf", 0.2078, 0.3714, 0.8728], ["O", 0.0733, 0.9838, 0.8246], ["Hf", 0.3706, 0.8703, 0.9203], ["O", 0.8651, 0.2208, 0.6955], ["O", 0.6408, 0.7011, 0.7181], ["Hf", 0.6569, 0.649, 0.9162], ["O", 0.352, 0.953, 0.9759], ["O", 0.6327, 0.052, 0.4868], ["O", 0.7275, 0.8089, 0.9006], ["Hf", 0.5284, 0.3117, 0.6944], ["O", 0.9314, 0.0392, 0.5137], ["O", 0.6367, 0.2599, 0.8698], ["Hf", 0.8416, 0.4012, 0.7148], ["O", 0.1153, 0.2461, 0.7016], ["O", 0.3432, 0.7591, 0.8617], ["O", 0.8609, 0.419, 0.4838], ["O", 0.88, 0.5522, 0.5947], ["O", 0.8364, 0.5695, 0.6914], ["O", 0.6469, 0.64, 0.9844], ["O", 0.976, 0.0516, 0.6268], ["Hf", 0.1287, 0.9474, 0.6227], ["Hf", 0.99, 0.2255, 0.6477], ["Hf", 0.8455, 0.9096, 0.6259], ["Hf", 0.2883, 0.0383, 0.5296], ["O", 0.5007, 0.3366, 0.6171], ["O", 0.6417, 0.1829, 0.67], ["O", 0.5234, 0.7817, 0.9419], ["O", 0.9657, 0.3865, 0.7597], ["O", 0.3713, 0.2393, 0.6767], ["O", 0.2213, 0.8115, 0.6495], ["O", 0.3319, 0.9913, 0.8136], ["O", 0.1619, 0.8416, 0.7703], ["O", 0.7711, 0.9149, 0.5709], ["O", 0.8324, 0.8586, 0.4766], ["Hf", 0.5312, 0.3749, 0.9036], ["O", 0.1822, 0.9424, 0.5628], ["O", 0.7, 0.467, 0.9387], ["O", 0.2985, 0.4744, 0.6632], ["O", 0.0348, 0.7089, 0.9495], ["O", 0.5937, 0.6008, 0.6108], ["O", 0.3809, 0.2985, 0.8908], ["Hf", 0.174, 0.6395, 0.9089], ["Hf", 0.6922, 0.8359, 0.8363], ["Hf", 0.1405, 0.7781, 0.7106], ["O", 0.8796, 0.9836, 0.7648], ["Hf", 0.3374, 0.1238, 0.8585], ["Hf", 0.2681, 0.6408, 0.6398], ["O", 0.2436, 0.9716, 0.8891]]}, "structure_after_r2scan": {"lattice_angstrom": [[11.361, 0.0, 0.0], [0.0, 11.361, 0.0], [0.0, 0.0, 30.931]], "sites_fractional": [["Ge", 0.9463, 0.9626, 0.4653], ["Ge", 0.2409, 0.2164, 0.4451], ["Ge", 0.0096, 0.4827, 0.4684], ["Ge", 0.2317, 0.7052, 0.4653], ["Ge", 0.5124, 0.9858, 0.4578], ["Ge", 0.7841, 0.278, 0.4616], ["Ge", 0.5429, 0.5441, 0.4626], ["Ge", 0.7525, 0.7412, 0.4477], ["Ge", 0.1153, 0.3653, 0.4133], ["Ge", 0.4016, 0.1211, 0.4103], ["Ge", 0.1177, 0.8642, 0.4244], ["Ge", 0.3821, 0.6247, 0.4161], ["Ge", 0.6326, 0.3823, 0.4189], ["Ge", 0.8752, 0.12, 0.4148], ["Ge", 0.6212, 0.8643, 0.4071], ["Ge", 0.8963, 0.6136, 0.4152], ["Ge", 0.9948, 0.2412, 0.3659], ["Ge", 0.2458, 0.9954, 0.372], ["Ge", 0.0042, 0.7511, 0.3687], ["Ge", 0.251, 0.4968, 0.3699], ["Ge", 0.5109, 0.2615, 0.3671], ["Ge", 0.7465, 0.0023, 0.3669], ["Ge", 0.4923, 0.7446, 0.3648], ["Ge", 0.7565, 0.5004, 0.3691], ["Ge", 0.125, 0.125, 0.3214], ["Ge", 0.375, 0.375, 0.3214], ["Ge", 0.125, 0.625, 0.3214], ["Ge", 0.375, 0.875, 0.3214], ["Ge", 0.625, 0.125, 0.3214], ["Ge", 0.875, 0.375, 0.3214], ["Ge", 0.625, 0.625, 0.3214], ["Ge", 0.875, 0.875, 0.3214], ["Ge", 0.0, 0.0, 0.2755], ["Ge", 0.25, 0.25, 0.2755], ["Ge", 0.0, 0.5, 0.2755], ["Ge", 0.25, 0.75, 0.2755], ["Ge", 0.5, 0.0, 0.2755], ["Ge", 0.75, 0.25, 0.2755], ["Ge", 0.5, 0.5, 0.2755], ["Ge", 0.75, 0.75, 0.2755], ["Ge", 0.125, 0.375, 0.2296], ["Ge", 0.375, 0.125, 0.2296], ["Ge", 0.125, 0.875, 0.2296], ["Ge", 0.375, 0.625, 0.2296], ["Ge", 0.625, 0.375, 0.2296], ["Ge", 0.875, 0.125, 0.2296], ["Ge", 0.625, 0.875, 0.2296], ["Ge", 0.875, 0.625, 0.2296], ["Ge", 0.0, 0.25, 0.1837], ["Ge", 0.25, 0.0, 0.1837], ["Ge", 0.0, 0.75, 0.1837], ["Ge", 0.25, 0.5, 0.1837], ["Ge", 0.5, 0.25, 0.1837], ["Ge", 0.75, 0.0, 0.1837], ["Ge", 0.5, 0.75, 0.1837], ["Ge", 0.75, 0.5, 0.1837], ["Ge", 0.125, 0.125, 0.1377], ["Ge", 0.375, 0.375, 0.1377], ["Ge", 0.125, 0.625, 0.1377], ["Ge", 0.375, 0.875, 0.1377], ["Ge", 0.625, 0.125, 0.1377], ["Ge", 0.875, 0.375, 0.1377], ["Ge", 0.625, 0.625, 0.1377], ["Ge", 0.875, 0.875, 0.1377], ["Ge", 0.9994, 0.0015, 0.0909], ["Ge", 0.2459, 0.2546, 0.0926], ["Ge", 0.0004, 0.5029, 0.09], ["Ge", 0.2506, 0.7472, 0.0902], ["Ge", 0.4964, 0.0046, 0.0902], ["Ge", 0.7523, 0.2448, 0.0916], ["Ge", 0.4984, 0.5018, 0.0912], ["Ge", 0.7473, 0.7531, 0.0918], ["Ge", 0.1313, 0.3793, 0.043], ["Ge", 0.3633, 0.1293, 0.0461], ["Ge", 0.1187, 0.8683, 0.046], ["Ge", 0.3776, 0.6261, 0.0415], ["Ge", 0.6215, 0.3671, 0.0484], ["Ge", 0.8762, 0.1255, 0.0418], ["Ge", 0.6268, 0.882, 0.0447], ["Ge", 0.861, 0.6197, 0.0457], ["Ge", 0.9683, 0.2912, 0.0001], ["Ge", 0.225, 0.0119, 0.0042], ["Ge", 0.9766, 0.7559, 0.0015], ["Ge", 0.2873, 0.4717, 0.9966], ["Ge", 0.4896, 0.2571, 0.0012], ["Ge", 0.7723, 0.9752, 0.9958], ["Ge", 0.5238, 0.7401, 0.9991], ["Ge", 0.7303, 0.4937, 0.9997], ["O", 0.4375, 0.6039, 0.7821], ["O", 0.965, 0.2641, 0.9432], ["Hf", 0.8822, 0.2973, 0.8164], ["O", 0.4712, 0.141, 0.8188], ["O", 0.6038, 0.6572, 0.8466], ["Hf", 0.9077, 0.7916, 0.902], ["O", 0.6678, 0.1269, 0.5812], ["O", 0.7154, 0.0384, 0.9493], ["O", 0.0292, 0.4613, 0.5267], ["O", 0.7838, 0.2344, 0.516], ["Hf", 0.3015, 0.2634, 0.6097], ["Hf", 0.1181, 0.2689, 0.7727], ["Hf", 0.3541, 0.5172, 0.7321], ["O", 0.9728, 0.1524, 0.7856], ["O", 0.778, 0.9789, 0.6819], ["Hf", 0.8859, 0.4485, 0.9147], ["O", 0.456, 0.0238, 0.896], ["Hf", 0.559, 0.2845, 0.8006], ["O", 0.8321, 0.6174, 0.9097], ["Hf", 0.7127, 0.1113, 0.7228], ["O", 0.2571, 0.74, 0.9461], ["Hf", 0.4733, 0.0011, 0.7741], ["O", 0.0512, 0.4794, 0.899], ["Hf", 0.2529, 0.0928, 0.6987], ["Hf", 0.9305, 0.6351, 0.6394], ["Hf", 0.7704, 0.8349, 0.7249], ["O", 0.1652, 0.1854, 0.8892], ["Hf", 0.8842, 0.0172, 0.8352], ["O", 0.3419, 0.1531, 0.5624], ["O", 0.4821, 0.5008, 0.5117], ["O", 0.9549, 0.4059, 0.6656], ["O", 0.0779, 0.6108, 0.6801], ["O", 0.4528, 0.366, 0.754], ["Hf", 0.0323, 0.9851, 0.7566], ["O", 0.6696, 0.4035, 0.5666], ["O", 0.907, 0.1717, 0.8665], ["O", 0.377, 0.994, 0.7207], ["O", 0.9862, 0.8085, 0.6228], ["Hf", 0.6687, 0.2692, 0.6132], ["O", 0.1756, 0.1029, 0.7571], ["O", 0.1106, 0.0795, 0.9741], ["O", 0.2263, 0.4932, 0.9466], ["O", 0.5252, 0.865, 0.8102], ["Hf", 0.1933, 0.858, 0.8332], ["O", 0.9474, 0.9668, 0.9013], ["O", 0.0746, 0.7496, 0.8703], ["Hf", 0.1242, 0.4155, 0.6829], ["Hf", 0.8446, 0.4088, 0.5529], ["Hf", 0.6201, 0.6212, 0.7737], ["O", 0.8701, 0.8576, 0.976], ["O", 0.4108, 0.3816, 0.979], ["O", 0.6756, 0.3947, 0.6705], ["O", 0.739, 0.7479, 0.7833], ["O", 0.1567, 0.563, 0.4738], ["Hf", 0.6478, 0.5826, 0.6682], ["Hf", 0.0312, 0.1148, 0.9172], ["O", 0.1176, 0.9606, 0.695], ["Hf", 0.4891, 0.4835, 0.5758], ["O", 0.2594, 0.7043, 0.5207], ["Hf", 0.7511, 0.0527, 0.5324], ["O", 0.7338, 0.2407, 0.781], ["O", 0.8797, 0.4211, 0.9869], ["O", 0.4954, 0.5075, 0.6934], ["O", 0.0541, 0.3467, 0.829], ["Hf", 0.2023, 0.5429, 0.5454], ["O", 0.2196, 0.0888, 0.6333], ["O", 0.7826, 0.7535, 0.6542], ["O", 0.6522, 0.6509, 0.4787], ["O", 0.2523, 0.2584, 0.8178], ["O", 0.1202, 0.5937, 0.5987], ["O", 0.9547, 0.8171, 0.7227], ["O", 0.8563, 0.2855, 0.6001], ["O", 0.2608, 0.5243, 0.8604], ["O", 0.5488, 0.1751, 0.7431], ["O", 0.1304, 0.3096, 0.6243], ["O", 0.5016, 0.4251, 0.8388], ["O", 0.8608, 0.8376, 0.8419], ["O", 0.3981, 0.9432, 0.4932], ["O", 0.1824, 0.1242, 0.4845], ["O", 0.4899, 0.5467, 0.9083], ["Hf", 0.6139, 0.0947, 0.9009], ["O", 0.7, 0.478, 0.7573], ["O", 0.7031, 0.0115, 0.8521], ["Hf", 0.4215, 0.5926, 0.8484], ["O", 0.2824, 0.6682, 0.7096], ["O", 0.8175, 0.4043, 0.8603], ["O", 0.2004, 0.4209, 0.7433], ["O", 0.3005, 0.4002, 0.5645], ["O", 0.6348, 0.9592, 0.7435], ["O", 0.5513, 0.2235, 0.9498], ["O", 0.3537, 0.6045, 0.588], ["Hf", 0.1894, 0.3606, 0.87], ["O", 0.0533, 0.9651, 0.8214], ["Hf", 0.3563, 0.8634, 0.9202], ["O", 0.8463, 0.2192, 0.6934], ["O", 0.6257, 0.705, 0.7163], ["Hf", 0.6477, 0.6392, 0.9166], ["O", 0.3415, 0.9542, 0.9741], ["O", 0.6284, 0.0475, 0.4873], ["O", 0.7147, 0.8011, 0.9029], ["Hf", 0.5093, 0.3066, 0.694], ["O", 0.9267, 0.0387, 0.5133], ["O", 0.6159, 0.2517, 0.8707], ["Hf", 0.8259, 0.4003, 0.7138], ["O", 0.097, 0.2403, 0.701], ["O", 0.3254, 0.7474, 0.863], ["O", 0.855, 0.4161, 0.4799], ["O", 0.8668, 0.5472, 0.5903], ["O", 0.8237, 0.5665, 0.688], ["O", 0.6424, 0.6384, 0.9854], ["O", 0.9667, 0.0487, 0.6258], ["Hf", 0.1198, 0.9433, 0.6212], ["Hf", 0.9747, 0.2228, 0.6466], ["Hf", 0.8374, 0.908, 0.6264], ["Hf", 0.2783, 0.031, 0.527], ["O", 0.4863, 0.3317, 0.6165], ["O", 0.6216, 0.1795, 0.6693], ["O", 0.5086, 0.7734, 0.9427], ["O", 0.947, 0.3746, 0.7591], ["O", 0.3522, 0.2369, 0.6766], ["O", 0.2138, 0.807, 0.6474], ["O", 0.3156, 0.9825, 0.8126], ["O", 0.1573, 0.831, 0.7687], ["O", 0.7655, 0.9144, 0.5709], ["O", 0.8309, 0.8545, 0.4765], ["Hf", 0.5087, 0.3646, 0.9046], ["O", 0.1714, 0.939, 0.561], ["O", 0.6949, 0.4609, 0.9418], ["O", 0.2827, 0.4712, 0.6638], ["O", 0.0218, 0.7017, 0.9505], ["O", 0.5818, 0.5937, 0.6111], ["O", 0.3602, 0.288, 0.8913], ["Hf", 0.1649, 0.6335, 0.9093], ["Hf", 0.6776, 0.8308, 0.8383], ["Hf", 0.1315, 0.7747, 0.7086], ["O", 0.8492, 0.9817, 0.767], ["Hf", 0.3195, 0.1127, 0.8581], ["Hf", 0.2555, 0.6356, 0.6384], ["O", 0.2294, 0.9625, 0.8877]]}, "definitions": "The barrier for holes is the channel's valence edge less the insulator's, and that for electrons is the insulator's conduction edge less the channel's. By our own rule, the glass's valence edge passes over one filled level for every 20 anions, which in oxides usually puts it 0.2 to 0.7 eV under the highest, and with nitrogen can put it further. Its conduction edge passes over up to as many empty levels that are spread over fewer than ten atoms.", "run_times": ["r²SCAN and HSE06 on the channel's crystal in our DFT code (8 atoms): 44 s on 16 vCPUs (Intel Xeon).", "melt, quench and vibrations of the glass with PET-MAD, 6 runs (99 atoms): 858 to 1,550 s each on 4 vCPUs (AMD EPYC, Intel Xeon).", "r²SCAN relaxation of the glass in our DFT code, 6 runs (99 atoms): 121 to 575 s each on 16 vCPUs (AMD EPYC, Intel Xeon).", "levels of the glass in our DFT code, once with HSE06 and twice with dielectric-dependent PBE0, 6 runs (99 atoms): 457 to 883 s each on 16 vCPUs (AMD EPYC, Intel Xeon).", "melt and quench of the insulator on the channel with PET-MAD, 10 runs (227 atoms): 602 to 954 s each on 16 vCPUs (AMD EPYC, Intel Xeon).", "r²SCAN relaxation of the stack in our DFT code, 10 runs (227 atoms): 292 to 661 s each on 16 vCPUs (AMD EPYC, Intel Xeon)."]}